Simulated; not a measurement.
{"material": "P4/mmm MnGa(101) on I4/mcm CuAl₂(110)", "family": "joints between two conductors", "design": {"substrate": "CuAl2", "film": "MnGa", "fit": 1}, "method": "One abrupt interface between two stoichiometric slabs in vacuum, at 0 K, with the film strained to the substrate. Indices are on the axes of each space group's standard setting. Each crystal was relaxed beforehand in r²SCAN+rVV10 in VASP. The learned potential PET-MAD ranked its faces and endings, and with D3 chose the arrangement, and but for magnetic metals and some other magnets set the film's thinning and inner displacements and each slab's far face, which DFT holds as they are. r²SCAN+rVV10 in our DFT code (PAW, 480 eV, dipole correction) relaxed up to 6 Å on each side of the interface, and the same atoms of each slab alone, for up to three pairs of endings. The values are those of the pair with the highest work of separation less the cost of its two cuts, which is the potential's less what the bare slabs gain in DFT.", "check_against_measurements": {"summary": "The works were compared with published values for 30 pairs. The 6 pairs of solid elements, whose values rest on estimated surface energies, were 0.27 J/m² off (root mean square), but the 24 of a metal on a carbide, nitride or boride, mostly measured as liquid drops and then raised by 28% (the median by which the solid metals' calculated surface energies exceed their liquids' measured surface tensions), were 1.3 J/m² too high on average, and their differences hardly beat predicting none (1.15 against 1.26 J/m²). The work functions of 41 faces, nearly all of elements, were 0.31 eV off, and 0.11 eV too low on average. Works between other compounds, and the distance, are unchecked. About a fifth of the library was added after this comparison: most of its magnets, ordered alloys and semimetals, every crystal of over 24 atoms, and those with Pr, Nd or a noble gas.", "properties": {"work of separation": {"bar": "missed, with an error in a change of 1.18 J/m², against a bar of 0.45 and 1.44 for predicting no change", "least_change_taken_as_resolved": "1.45 J/m²"}, "contact potential": {"bar": "missed, with an error in a change of 0.41 eV, against a bar of 0.30 and 0.82 for predicting no change", "least_change_taken_as_resolved": "0.45 eV"}}}, "warnings": ["r²SCAN often makes a magnetic metal's moments too large, as it may MnGa's.", "Nothing tests how far the two crystals would react in time, or whether this interface could be grown. Other faces, endings or oxygen contents can give very different values."], "caution": "Some of these results are doubtful; see the notes after them.", "substrate": {"formula": "CuAl2", "space_group": "I4/mcm", "lattice_lengths_A": [5.99, 5.99, 4.791], "face": "(110)", "cells_in_the_ending": 1, "outer_planes_before_relaxing": "Al, Cu₂ at 0.8 Å, Al at 1.5 Å, Al₂ at 2.9 Å", "on_the_relaxed_bare_face": "each element's outermost atom lies at a depth of 0.0 Å for Al and 0.5 Å for Cu", "bare_work_function_eV": 4.47}, "film": {"formula": "MnGa", "space_group": "P4/mmm", "lattice_lengths_A": [2.766, 2.766, 3.642], "face": "(101)", "cells_in_the_ending": 1, "outer_planes_before_relaxing": "Mn₂Ga₂, Mn₂Ga₂ at 2.2 Å", "on_the_relaxed_bare_face": "each element's outermost atom lies at a depth of 0.0 Å for Ga and 0.1 Å for Mn", "note": "The lattice lengths are the unstrained crystal's, and the bare levels the strained film's.", "bare_work_function_eV": 4.54}, "fit": "3 cells of MnGa(101) on 4 of CuAl₂(110), with [010] along [1-10], in 81.2 Å² and 144 atoms; the film is strained by +4.8% and +2.1% in the plane and −3.8% along its normal", "values": {"work_of_separation_J_per_m2": 2.31, "shortest_distance_across_A": 2.54, "contact_potential_eV": 0.07}, "standard_errors": {}, "definitions": {"work_of_separation_J_per_m2": "The energy to part the interface into two relaxed slabs, with the film still strained.", "shortest_distance_across_A": "The shortest distance between an atom of the substrate and one of the film.", "contact_potential_eV": "The film's work function less the substrate's, on the bare faces that join."}, "search": ["the learned potential PET-MAD, with D3's dispersion, relaxed 32 placings of 2 pairs of endings, and has a work of separation of 3.15 J/m² for this one", "CuAl₂ ends, before relaxing and in one cell of its face, in Al, Cu₂ at 0.8 Å, Al at 1.5 Å, Al₂ at 2.9 Å", "MnGa ends, before relaxing and in one cell of its face, in Mn₂Ga₂, Mn₂Ga₂ at 2.2 Å", "MnGa's (101) is (111) on the fcc-like axes that are often used for it", "the potential has no spin, and was given V in place of Mn", "in the search, magnetic MnGa kept its bulk's structure throughout"], "other_endings": ["in the same DFT with CuAl₂ ending in Al₂, Al at 1.3 Å, Cu₂ at 2.1 Å, Al at 2.9 Å, which ranks 0.08 J/m² behind: contact potential +0.03 eV and work of separation 2.24 J/m², with a bare work function of 4.50 eV for CuAl₂ and Mn–Al nearest across (its joined cell's furthest atom, of Al, moved 0.53 Å)"], "bonding": "shortest distance across 2.54 Å (Mn–Al, the film's atom first); contacts within 1.17 times their covalent radii and 0.7 Å of both atoms' shortest: Mn–Al 12.3 per nm² at 2.54–2.90 Å, Ga–Al 4.9 per nm² at 2.58 Å, Ga–Cu 9.9 per nm² at 2.61–2.67 Å, Mn–Cu 19.7 per nm² at 2.73–3.02 Å", "magnetism": ["bulk MnGa is antiferromagnetic, with 3.4 µB on Mn, which came lowest from 6 collinear starts in VASP's r²SCAN before it was relaxed, by 32 meV for each magnetic atom; longer and non-collinear orders weren't tried, and the real crystal's may differ", "in our DFT code's spheres, which differ from VASP's, its magnetic atoms nearest the interface have 3.4 to 3.9 µB on Mn, against 4.0 µB on Mn at the bare face; inside the slab they have 3.5 µB on Mn", "MnGa's cells are counted as magnetic ones, and its slab's moments needn't cancel", "with spins started as in the bulk, the joined cell has 0.0 µB, and its parts 0.0"], "moments_of_the_structures_atoms_bohr_magnetons": [-0.0, -0.0, 0.0, -0.0, 0.0, -0.0, 0.0, 0.0, 0.0, 0.0, -0.0, 0.0, -0.0, -0.0, 0.02, -0.01, -0.01, 0.0, 0.0, 0.0, -0.0, -0.0, -0.0, -0.0, -0.0, -0.0, 0.0, -0.0, -0.0, 0.0, 0.0, 0.0, -0.0, 0.01, -0.01, -0.03, 0.0, 0.0, -0.0, 0.0, -0.0, 0.0, -0.0, -0.0, -0.0, -0.0, 0.0, -0.0, 0.0, 0.0, -0.02, 0.01, 0.01, -0.0, -0.0, -0.0, 0.0, 0.0, 0.0, 0.0, 0.0, 0.0, -0.0, 0.0, 0.0, -0.0, -0.0, -0.0, 0.0, -0.01, 0.01, 0.03, 3.92, 0.01, -3.92, -0.01, 3.51, -0.0, -3.51, 0.0, 3.48, -0.0, -3.48, 0.0, 3.5, 0.0, -3.5, -0.0, 3.59, -0.01, -3.59, 0.01, 3.87, -0.03, -3.87, 0.03, 3.92, 0.01, -3.92, -0.01, 3.5, -0.0, -3.5, 0.0, 3.49, -0.0, -3.49, 0.0, 3.51, 0.0, -3.51, -0.0, 3.41, -0.01, -3.41, 0.01, 3.39, -0.02, -3.39, 0.02, 3.92, 0.01, -3.92, -0.01, 3.5, -0.0, -3.5, 0.0, 3.49, -0.0, -3.49, 0.0, 3.51, 0.0, -3.51, -0.0, 3.41, -0.01, -3.41, 0.01, 3.39, -0.03, -3.39, 0.03], "structure": {"cell_A": [[0.0, 8.471, 0.0], [-9.582, 0.0, 0.0], [0.0, 0.0, 38.4]], "symbols": "Al Al Al Cu Cu Al Al Al Al Cu Cu Al Al Al Al Cu Cu Al Al Al Al Cu Cu Al Al Al Al Cu Cu Al Al Al Al Cu Cu Al Al Al Al Cu Cu Al Al Al Al Cu Cu Al Al Al Al Cu Cu Al Al Al Al Cu Cu Al Al Al Al Cu Cu Al Al Al Al Cu Cu Al Mn Ga Mn Ga Mn Ga Mn Ga Mn Ga Mn Ga Mn Ga Mn Ga Mn Ga Mn Ga Mn Ga Mn Ga Mn Ga Mn Ga Mn Ga Mn Ga Mn Ga Mn Ga Mn Ga Mn Ga Mn Ga Mn Ga Mn Ga Mn Ga Mn Ga Mn Ga Mn Ga Mn Ga Mn Ga Mn Ga Mn Ga Mn Ga Mn Ga Mn Ga Mn Ga Mn Ga", "substrate_atoms": 72, "positions_from_the_learned_potential_A": [[-2.4, 7.73, 7.45], [-2.4, 4.98, 7.45], [-4.8, 6.36, 8.7], [-1.2, 0.0, 9.59], [-3.6, 0.01, 9.59], [-2.4, 6.36, 10.29], [-4.79, 7.7, 11.68], [-4.79, 5.02, 11.68], [-2.4, 6.35, 13.01], [-3.59, 8.47, 13.79], [-1.2, 0.0, 13.79], [-4.79, 6.35, 14.45], [-2.39, 7.74, 15.89], [-2.39, 4.97, 15.89], [-4.78, 6.36, 17.1], [-3.6, 4.27, 18.08], [-5.97, 4.27, 18.07], [-2.38, 6.36, 18.23], [-0.0, 3.5, 7.45], [-0.01, 0.75, 7.45], [-2.4, 2.12, 8.7], [-8.39, 4.24, 9.59], [-1.2, 4.24, 9.59], [-0.01, 2.12, 10.29], [-2.4, 3.47, 11.68], [-2.4, 0.78, 11.68], [-0.0, 2.12, 13.01], [-1.2, 4.24, 13.79], [-8.38, 4.24, 13.79], [-2.4, 2.12, 14.45], [-9.58, 3.52, 15.9], [-9.58, 0.73, 15.89], [-2.39, 2.12, 17.09], [-1.18, 8.45, 18.07], [-3.6, 8.44, 18.08], [-9.57, 2.12, 18.25], [-7.19, 7.73, 7.45], [-7.2, 4.98, 7.45], [-0.0, 6.36, 8.7], [-5.99, 0.0, 9.59], [-8.39, 0.01, 9.59], [-7.19, 6.36, 10.29], [-0.0, 7.7, 11.68], [-0.0, 5.02, 11.68], [-7.19, 6.35, 13.01], [-8.38, 0.0, 13.79], [-5.99, 8.47, 13.79], [-0.0, 6.36, 14.45], [-7.18, 7.74, 15.89], [-7.18, 4.97, 15.89], [-9.57, 6.36, 17.1], [-8.39, 4.28, 18.09], [-1.18, 4.27, 18.07], [-7.18, 6.36, 18.23], [-4.8, 3.5, 7.45], [-4.8, 0.75, 7.45], [-7.19, 2.12, 8.7], [-3.6, 4.24, 9.59], [-5.99, 4.24, 9.59], [-4.8, 2.12, 10.29], [-7.19, 3.47, 11.68], [-7.19, 0.78, 11.68], [-4.79, 2.12, 13.01], [-5.99, 4.24, 13.79], [-3.59, 4.24, 13.79], [-7.19, 2.12, 14.46], [-4.78, 3.52, 15.9], [-4.79, 0.73, 15.9], [-7.18, 2.12, 17.09], [-5.97, 8.45, 18.07], [-8.39, 8.44, 18.08], [-4.78, 2.12, 18.25], [-8.82, 6.36, 30.95], [-1.63, 7.77, 30.95], [-4.03, 6.36, 30.95], [-6.42, 7.77, 30.95], [-7.07, 6.36, 28.83], [-9.46, 7.77, 28.83], [-2.28, 6.36, 28.83], [-4.67, 7.77, 28.83], [-5.31, 6.36, 26.71], [-7.71, 7.77, 26.71], [-0.52, 6.36, 26.71], [-2.92, 7.77, 26.71], [-3.56, 6.36, 24.59], [-5.96, 7.77, 24.59], [-8.35, 6.36, 24.59], [-1.17, 7.77, 24.59], [-1.81, 6.36, 22.47], [-4.2, 7.77, 22.47], [-6.6, 6.36, 22.47], [-9.0, 7.77, 22.47], [-0.06, 6.36, 20.35], [-2.45, 7.77, 20.35], [-4.85, 6.36, 20.35], [-7.24, 7.77, 20.35], [-8.82, 0.71, 30.95], [-1.63, 2.12, 30.95], [-4.03, 0.71, 30.95], [-6.42, 2.12, 30.95], [-7.07, 0.71, 28.83], [-9.46, 2.12, 28.83], [-2.28, 0.71, 28.83], [-4.67, 2.12, 28.83], [-5.31, 0.71, 26.71], [-7.71, 2.12, 26.71], [-0.52, 0.71, 26.71], [-2.92, 2.12, 26.71], [-3.56, 0.71, 24.59], [-5.96, 2.12, 24.59], [-8.35, 0.71, 24.59], [-1.17, 2.12, 24.59], [-1.81, 0.71, 22.47], [-4.2, 2.12, 22.47], [-6.6, 0.71, 22.47], [-9.0, 2.12, 22.47], [-0.06, 0.71, 20.35], [-2.45, 2.12, 20.35], [-4.85, 0.71, 20.35], [-7.24, 2.12, 20.35], [-8.82, 3.53, 30.95], [-1.63, 4.94, 30.95], [-4.03, 3.53, 30.95], [-6.42, 4.94, 30.95], [-7.07, 3.53, 28.83], [-9.46, 4.94, 28.83], [-2.28, 3.53, 28.83], [-4.67, 4.94, 28.83], [-5.31, 3.53, 26.71], [-7.71, 4.94, 26.71], [-0.52, 3.53, 26.71], [-2.92, 4.94, 26.71], [-3.56, 3.53, 24.59], [-5.96, 4.94, 24.59], [-8.35, 3.53, 24.59], [-1.17, 4.94, 24.59], [-1.81, 3.53, 22.47], [-4.2, 4.94, 22.47], [-6.6, 3.53, 22.47], [-9.0, 4.94, 22.47], [-0.06, 3.53, 20.35], [-2.45, 4.94, 20.35], [-4.85, 3.53, 20.35], [-7.24, 4.94, 20.35]], "relaxed_positions_A": [[-2.4, 7.73, 7.45], [-2.4, 4.98, 7.45], [-4.8, 6.36, 8.7], [-1.2, 0.0, 9.59], [-3.6, 0.01, 9.59], [-2.4, 6.36, 10.29], [-4.79, 7.7, 11.68], [-4.79, 5.02, 11.68], [-2.4, 6.35, 13.01], [-3.6, 8.47, 13.79], [-1.2, 0.01, 13.79], [-4.79, 6.35, 14.45], [-2.4, 7.74, 15.9], [-2.4, 4.97, 15.9], [-4.8, 6.35, 17.09], [-3.61, 4.24, 18.13], [-5.98, 4.26, 18.09], [-2.41, 6.35, 18.29], [-0.0, 3.5, 7.45], [-0.01, 0.75, 7.45], [-2.4, 2.12, 8.7], [-8.39, 4.24, 9.59], [-1.2, 4.24, 9.59], [-0.01, 2.12, 10.29], [-2.4, 3.47, 11.68], [-2.4, 0.78, 11.68], [0.0, 2.12, 13.01], [-1.2, 4.23, 13.79], [-8.39, 4.24, 13.79], [-2.4, 2.12, 14.46], [-9.58, 3.49, 15.92], [-9.58, 0.74, 15.92], [-2.4, 2.12, 17.12], [-1.19, 8.45, 18.09], [-3.61, 8.46, 18.13], [-9.59, 2.12, 18.37], [-7.19, 7.73, 7.45], [-7.2, 4.98, 7.45], [-0.0, 6.36, 8.7], [-5.99, 0.0, 9.59], [-8.39, 0.01, 9.59], [-7.19, 6.36, 10.29], [-0.0, 7.7, 11.68], [-0.0, 5.02, 11.68], [-7.19, 6.35, 13.01], [-8.39, 0.0, 13.79], [-5.99, 8.48, 13.79], [-0.0, 6.35, 14.45], [-7.19, 7.74, 15.9], [-7.19, 4.97, 15.9], [-9.59, 6.35, 17.09], [-8.4, 4.24, 18.13], [-1.19, 4.26, 18.09], [-7.2, 6.35, 18.29], [-4.8, 3.5, 7.45], [-4.8, 0.75, 7.45], [-7.19, 2.12, 8.7], [-3.6, 4.24, 9.59], [-5.99, 4.24, 9.59], [-4.8, 2.12, 10.29], [-7.19, 3.47, 11.68], [-7.19, 0.78, 11.68], [-4.79, 2.12, 13.01], [-5.99, 4.23, 13.79], [-3.6, 4.24, 13.79], [-7.19, 2.12, 14.46], [-4.79, 3.49, 15.92], [-4.79, 0.74, 15.92], [-7.19, 2.12, 17.12], [-5.98, 8.45, 18.09], [-8.4, 8.46, 18.13], [-4.8, 2.12, 18.37], [-8.81, 6.35, 31.09], [-1.62, 7.77, 31.09], [-4.02, 6.35, 31.09], [-6.41, 7.77, 31.09], [-7.06, 6.35, 28.97], [-9.45, 7.77, 28.97], [-2.27, 6.35, 28.97], [-4.66, 7.77, 28.97], [-5.3, 6.35, 26.85], [-7.7, 7.77, 26.85], [-0.51, 6.35, 26.85], [-2.91, 7.77, 26.85], [-3.54, 6.35, 24.65], [-5.95, 7.76, 24.68], [-8.34, 6.35, 24.65], [-1.16, 7.76, 24.68], [-1.71, 6.35, 22.47], [-4.19, 7.73, 22.49], [-6.5, 6.35, 22.47], [-8.98, 7.73, 22.49], [-0.01, 6.35, 19.91], [-2.44, 7.87, 20.38], [-4.8, 6.35, 19.91], [-7.23, 7.87, 20.38], [-8.81, 0.71, 31.09], [-1.62, 2.12, 31.09], [-4.02, 0.71, 31.09], [-6.41, 2.12, 31.09], [-7.06, 0.71, 28.97], [-9.45, 2.12, 28.97], [-2.27, 0.71, 28.97], [-4.66, 2.12, 28.97], [-5.3, 0.71, 26.85], [-7.7, 2.12, 26.85], [-0.51, 0.71, 26.85], [-2.91, 2.12, 26.85], [-3.55, 0.71, 24.69], [-5.95, 2.12, 24.68], [-8.35, 0.71, 24.69], [-1.16, 2.12, 24.68], [-1.85, 0.71, 22.54], [-4.24, 2.12, 22.56], [-6.65, 0.71, 22.54], [-9.03, 2.12, 22.56], [-0.07, 0.7, 20.48], [-2.46, 2.12, 20.28], [-4.86, 0.7, 20.48], [-7.25, 2.12, 20.28], [-8.81, 3.53, 31.09], [-1.62, 4.94, 31.09], [-4.02, 3.53, 31.09], [-6.41, 4.94, 31.09], [-7.06, 3.53, 28.97], [-9.45, 4.94, 28.97], [-2.27, 3.53, 28.97], [-4.66, 4.94, 28.97], [-5.3, 3.53, 26.85], [-7.7, 4.94, 26.85], [-0.51, 3.53, 26.85], [-2.91, 4.94, 26.85], [-3.55, 3.53, 24.69], [-5.95, 4.95, 24.68], [-8.35, 3.53, 24.69], [-1.16, 4.95, 24.68], [-1.85, 3.53, 22.54], [-4.19, 4.98, 22.49], [-6.65, 3.53, 22.54], [-8.98, 4.98, 22.49], [-0.07, 3.53, 20.48], [-2.44, 4.84, 20.38], [-4.86, 3.53, 20.48], [-7.23, 4.84, 20.38]], "largest_force_eV_per_A": 0.062}, "notes_on_the_results": {"warnings": ["Real MnGa of this structure is a ferromagnet (arXiv:1309.0298), unlike this order."]}, "run_times": ["structure search with the learned potential PET-MAD and D3 (144 atoms): 174 s on 16 vCPUs (AMD EPYC).", "r²SCAN+rVV10 relaxation of a slab in our DFT code, 5 runs (72 to 144 atoms): 52 to 2,214 s each on 16 vCPUs (AMD EPYC, Intel Xeon).", "r²SCAN+rVV10 single point of a slab in our DFT code, 2 runs (144 atoms): 277 to 398 s each on 60 vCPUs (AMD EPYC, Intel Xeon).", "r²SCAN+rVV10 single point of a slab in our DFT code, 3 runs (72 atoms): 56 to 148 s each on 16 vCPUs (AMD EPYC, Intel Xeon)."]}